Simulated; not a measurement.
{"formula": "Y3Zr2NbN6", "space_group": "C2/m", "property": "relaxed structure and formation energy", "method": {"name": "r²SCAN", "program": "dft", "known_error": "On compounds other than oxides and halides in our tests, it missed measured formation enthalpies by 0.06 eV per atom and volumes by 1.6% on average. Its competing phases and elements may have used any of our builds. Put on one zero, their energies agreed within 0.13 meV per atom in nine of ten, but about one magnetic run in fifty ended in another state."}, "notes": ["A learned potential took the relaxation's first steps, and DFT finished it. No distortion of lower symmetry was looked for, except any that an order of spins or orbitals brings, so the crystal may be unstable against one.", "The hull is built from a list of measured and predicted phases of these elements, in the same method. Most of those were relaxed by a learned potential and then loosely by DFT, which in a few left the potential's cell as it was.", "In our tests the cohesive energies of 22 transition metals missed by 0.4 eV per atom on average, and a compound carries its elements' errors in proportion.", "The states at the Fermi level are averaged over about 0.1 eV.", "A label such as Y1 counts that element's sites, in the structure's order.", "The formation energy is relative to hcp Y (ferromagnetic in r²SCAN, unlike the real metal; the moments lower that metal by about 40 meV per Y atom), ω-Zr (lower in r²SCAN than its usual form), bcc Nb and N₂ molecules.", "Our list of phases has no other structure of this formula, so none was compared."], "structure": {"cell": {"a": 5.714, "b": 9.898, "c": 5.782, "beta": 109.23}, "sites": [["Y", "2a", 0, 0, 0], ["Y", "4g", 0, 0.3342, 0], ["Zr", "4h", 0, 0.167, 0.5], ["Nb", "2d", 0, 0.5, 0.5], ["N", "4i", 0.2429, 0, 0.7318], ["N", "8j", 0.2435, 0.333, 0.73]], "relaxed_in": "r²SCAN", "before_relaxation": {"source": "a calculated one from the Alexandria database", "space_group": "C2/m", "cell": {"a": 5.748, "b": 9.951, "c": 5.822, "beta": 109.28}, "sites": [["Y", "2a", 0, 0, 0], ["Y", "4g", 0, 0.3338, 0], ["Zr", "4h", 0, 0.1669, 0.5], ["Nb", "2d", 0, 0.5, 0.5], ["N", "4i", 0.2442, 0, 0.7333], ["N", "8j", 0.2432, 0.3337, 0.7306]]}}, "values": {"formation_energy_eV_per_atom": -1.828, "energy_above_hull_meV_per_atom": 40, "cohesive_energy_eV_per_atom": 6.74, "band_gap_eV": 0.0, "states_at_fermi_level_per_eV_per_atom": 0.32, "unenhanced_sommerfeld_coefficient_mJ_per_K2_per_mol_of_atoms": 0.76, "density_g_per_cm3": 6.73, "volume_Å3_per_atom": 12.87, "magnetic_order": "none", "dimensions_of_bonding": 3, "is_polar": false, "nearest_neighbours_Å": {"Nb–N": 2.28, "Zr–N": 2.28, "Y–N": 2.4}, "neighbours": {"Y1": "6 N (2 at 2.40 and 4 at 2.41 Å), 6 Y (4 at 3.30 and 2 at 3.31 Å), 2 Nb at 3.33 Å and 4 Zr at 3.33 Å [YN₆ octahedron, angles 87 to 93°]", "Y2": "6 N (2 at 2.40 and 4 at 2.41 Å), 6 Y (1 at 3.28, 2 at 3.30 and 3 at 3.31 Å), 2 Nb at 3.32 Å and 4 Zr at 3.33 Å [YN₆ octahedron, angles 86 to 94°]", "Zr": "6 N (4 at 2.28 and 2 at 2.29 Å), 3 Zr (2 at 3.30 and 1 at 3.31 Å), 3 Nb at 3.30 Å and 6 Y at 3.33 Å [ZrN₆ octahedron]", "Nb": "6 N (4 at 2.28 and 2 at 2.29 Å), 6 Zr at 3.30 Å and 6 Y (4 at 3.32 and 2 at 3.33 Å) [NbN₆ octahedron]", "N1": "2 Zr at 2.29 Å, 1 Nb at 2.29 Å and 3 Y at 2.40 Å", "N2": "2 Zr at 2.28 Å, 1 Nb at 2.28 Å and 3 Y at 2.41 Å"}, "lowest_mixture_of_other_formulas": [{"formula": "YZrN2", "space_group": "R-3m", "share_of_atoms": 0.583, "formation_energy_eV_per_atom": -1.974, "structure_is_from": "Alexandria"}, {"formula": "Y5ZrN6", "space_group": "C2/m", "share_of_atoms": 0.25, "formation_energy_eV_per_atom": -1.976, "structure_is_from": "Alexandria"}, {"formula": "NbN", "space_group": "P-62m", "share_of_atoms": 0.167, "formation_energy_eV_per_atom": -1.338, "structure_is_by_analogy": true}], "energy_above_that_mixture_meV_per_atom": 40}, "notes_on_the_results": {"notes": ["Through its 6 N, each Y shares edges with 6 Y, 4 Zr and 2 Nb, and corners with 4 Zr and 2 Nb. Through its 6 N, Zr shares edges with 6 Y, 3 Zr and 3 Nb, and corners with 6 Y. Through its 6 N, Nb shares edges with 6 Y and 6 Zr, and corners with 6 Y.", "Weak moments appear on a coarse mesh of k-points, but not on the finest."]}, "run_times": {"relaxation_and_ground_state": ["The learned potential PET-MAD, first guess at the structure, which DFT may not use (12 atoms): 9 s on 4 vCPUs (AMD EPYC).", "r²SCAN single point, 2 runs (12 atoms): 12 s (6×6×6 k-mesh, light settings) and 14 s (63 k-points, spin-polarised) on 4 vCPUs (AMD EPYC).", "r²SCAN single point, 17 runs: from 9 s (12 atoms, 6×6×6 k-mesh, spin-polarised, light settings) to 3.1 min (24 atoms, 320 k-points, spin-polarised) on 16 vCPUs (AMD EPYC), summing to 11 min.", "r²SCAN relaxation, 2 runs (12 atoms, 5 steps): 22 s (576 k-points) and 27 s (256 k-points, spin-polarised) on 16 vCPUs (AMD EPYC).", "r²SCAN single point with band energies (12 atoms, 288 k-points, bands at 428 k-points): 20 s on 16 vCPUs (AMD EPYC).", "Together these used 3.2 vCPU-hours."]}}